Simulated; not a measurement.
{"formula": "Li5FeO4", "space_group": "Pbca", "property": "electric field gradients and quadrupole couplings", "method": {"name": "r²SCAN+U (U = 2.5 eV on Fe)", "program": "dft", "known_error": "In our tests on 74 crystals, none a known magnet or with a U, 83 quadrupole couplings lay typically 10% from the measured ones, but small ones can be far off, and in four salts with nearly degenerate d orbitals Fe's Mössbauer splittings were mostly 1.6 to 3 times too large."}, "notes": ["The gradients are for atoms at rest. Vzz is the tensor's principal value of largest size. A coupling is the size of eQVzz/h, for the isotope's tabulated quadrupole moment Q (Stone, IAEA, INDC(NDS)-0833, 2021). A site's number counts its element's sites in the structure's order.", "The gradients are those of the magnetic state, whose order, uneven filling of the orbitals or slight distortion can give a site a gradient or an asymmetry that the structure's symmetry forbids. Where it makes a site's atoms differ, the largest is given. An NQR line leaves out the hyperfine field of that order, which would split it.", "The remaining notes are on the crystal's structure and ground state.", "In our tests on oxides, the gap in r²SCAN with a U missed measured ones by 0.5 eV on average, and was about as often too wide as too narrow.", "r²SCAN+U can choose the wrong magnetic order, or give one to a crystal that really has none."], "caution": "Some of these results are doubtful; see the notes after them.", "structure": {"cell": {"a": 9.114, "b": 9.153, "c": 9.146}, "sites": [["Li", "8c", 0.1034, 0.1559, 0.1176], ["Li", "8c", 0.1079, 0.647, 0.872], ["Li", "8c", 0.1239, 0.1205, 0.8537], ["Li", "8c", 0.1424, 0.6075, 0.6104], ["Li", "8c", 0.1621, 0.1187, 0.3899], ["Fe", "8c", 0.1184, 0.6151, 0.146], ["O", "8c", 0.0009, 0.743, 0.0318], ["O", "8c", 0.0178, 0.0034, 0.2484], ["O", "8c", 0.242, 0.7463, 0.2477], ["O", "8c", 0.2466, 0.5335, 0.0047]], "relaxed_in": "r²SCAN+U (U = 2.5 eV on Fe)", "starting_structure": "a measured one from the Crystallography Open Database"}, "values": {"sites": {"Li1": {"Vzz_1e21_V_per_m2": 0.157, "asymmetry": 0.94, "Vzz_axis": "towards a neighbouring O", "isotope": "7Li", "quadrupole_coupling_size_MHz": 0.152, "highest_NQR_line_MHz": 0.086}, "Li2": {"Vzz_1e21_V_per_m2": 0.16, "asymmetry": 0.05, "Vzz_axis": "towards a neighbouring O", "isotope": "7Li", "quadrupole_coupling_size_MHz": 0.154, "highest_NQR_line_MHz": 0.077}, "Li3": {"Vzz_1e21_V_per_m2": -0.096, "asymmetry": 0.82, "Vzz_axis": "at 12° to its shortest bond (to O)", "isotope": "7Li", "quadrupole_coupling_size_MHz": 0.093, "highest_NQR_line_MHz": 0.051}, "Li4": {"Vzz_1e21_V_per_m2": -0.14, "asymmetry": 0.2, "Vzz_axis": "towards a neighbouring O", "isotope": "7Li", "quadrupole_coupling_size_MHz": 0.136, "highest_NQR_line_MHz": 0.068}, "Li5": {"Vzz_1e21_V_per_m2": -0.195, "asymmetry": 0.99, "isotope": "7Li", "quadrupole_coupling_size_MHz": 0.189, "highest_NQR_line_MHz": 0.109}, "Fe": {"Vzz_1e21_V_per_m2": -5.31, "asymmetry": 0.37}, "O1": {"Vzz_1e21_V_per_m2": 2.68, "asymmetry": 0.13, "isotope": "17O", "quadrupole_coupling_size_MHz": 1.66, "highest_NQR_line_MHz": 0.497}, "O2": {"Vzz_1e21_V_per_m2": 2.53, "asymmetry": 0.12, "isotope": "17O", "quadrupole_coupling_size_MHz": 1.57, "highest_NQR_line_MHz": 0.469}, "O3": {"Vzz_1e21_V_per_m2": 2.8, "asymmetry": 0.14, "isotope": "17O", "quadrupole_coupling_size_MHz": 1.73, "highest_NQR_line_MHz": 0.517}, "O4": {"Vzz_1e21_V_per_m2": 3.07, "asymmetry": 0.18, "isotope": "17O", "quadrupole_coupling_size_MHz": 1.9, "highest_NQR_line_MHz": 0.565}}}, "ground_state": {"method": "r²SCAN+U", "program": "dft", "energy_above_hull_meV_per_atom": 0, "magnetic_order": "antiferromagnetic"}, "notes_on_the_results": {"notes": ["Where the asymmetry is near 1, Vzz's sign and axis say little."]}, "run_times": {"this_property": ["r²SCAN+U single point with electric field gradients (80 atoms, 54 k-points, spin-polarised): 2.8 min on 16 vCPUs (AMD EPYC)."]}}